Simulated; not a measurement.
{"formula": "Rb3NpSb3Se8", "space_group": "R-3m", "property": "relaxed structure and formation energy", "method": {"name": "r²SCAN+rVV10", "program": "dft", "known_error": "On compounds of Pa to Cm in our tests, with or without rVV10, it missed over 50 measured formation enthalpies by 0.07 to 0.08 eV per atom and 147 volumes by 2.2% on average."}, "notes": ["A learned potential took the relaxation's first steps, and DFT finished it. No distortion of lower symmetry was looked for, except any that an order of spins or orbitals brings, so the crystal may be unstable against one.", "The values with spin–orbit coupling rest on a further run, with no atom moved and the spins started along c. All the others leave it out. With Pa to Cm we haven't tested the coupling's effect on the formation energy against measurement, and it can differ much between functionals and between programs.", "The hull is built from a list of measured and predicted phases of these elements, in the same method. Most of those were relaxed by a learned potential and then loosely by DFT, which in a few left the potential's cell as it was.", "In our tests the cohesive energies of Th to Cm missed by up to 1 eV per atom.", "A label such as Se1 counts that element's sites, in the structure's order.", "The formation energy is relative to bcc Rb, α-Np, rhombohedral Sb and trigonal Se.", "Our list of phases has no other structure of this formula, so none was compared.", "A partly filled 5f shell has several states in r²SCAN, and a calculation can end in one that is up to 0.1 eV per atom above the lowest, with another gap and another ranking of the magnetic orders.", "The moments on neptunium are the spins alone, without the orbital moment, which opposes the spin and is usually as large or larger. The real moments on neptunium, and their order, may be quite different, or they may vanish.", "Neptunium has no stable isotope, so this crystal is radioactive.", "r²SCAN+rVV10 can choose the wrong magnetic order, or give one to a crystal that really has none."], "structure": {"cell": {"a": 8.334, "c": 24.14}, "sites": [["Rb", "9d", 0.5, 0, 0.5], ["Np", "3a", 0, 0, 0], ["Sb", "9e", 0.5, 0, 0], ["Se", "6c", 0, 0, 0.2667], ["Se", "18h", 0.164, 0.836, 0.0646]], "relaxed_in": "r²SCAN+rVV10", "before_relaxation": {"source": "a calculated one from the Alexandria database", "space_group": "R-3m", "cell": {"a": 8.452, "c": 24.511}, "sites": [["Rb", "9d", 0.5, 0, 0.5], ["Np", "3a", 0, 0, 0], ["Sb", "9e", 0.5, 0, 0], ["Se", "6c", 0, 0, 0.2676], ["Se", "18h", 0.1631, 0.8369, 0.0633]]}}, "values": {"formation_energy_eV_per_atom": -0.953, "energy_above_hull_meV_per_atom": 31, "cohesive_energy_eV_per_atom": 3.45, "band_gap_eV": 0.98, "gap_is_direct": false, "least_direct_gap_eV": 1.03, "density_g_per_cm3": 5.11, "volume_Å3_per_atom": 32.27, "magnetic_order": "antiferromagnetic", "kind_of_order_is_decided_in_this_method": true, "net_moment_μB_per_formula_unit": 0.0, "formation_energy_with_spin_orbit_eV_per_atom": -0.945, "band_gap_with_spin_orbit_eV": 0.96, "dimensions_of_bonding": 3, "is_polar": false, "nearest_neighbours_Å": {"Np–Se": 2.83, "Sb–Se": 2.88, "Rb–Se": 3.41}, "neighbours": {"Rb": "6 Se (2 at 3.41 and 4 at 3.43 Å)", "Np": "6 Se at 2.83 Å [NpSe₆ octahedron]", "Sb": "6 Se (4 at 2.88 and 2 at 2.89 Å) [SbSe₆ octahedron, angles 86 to 94°]", "Se1": "3 Sb at 2.89 Å and 3 Rb at 3.41 Å", "Se2": "1 Np at 2.83 Å, 2 Sb at 2.88 Å and 2 Rb at 3.43 Å"}, "lowest_mixture_of_other_formulas": [{"formula": "RbSbSe2", "space_group": "P-1", "share_of_atoms": 0.8, "formation_energy_eV_per_atom": -0.819, "structure_is_from": "the Materials Project"}, {"formula": "NpSe2", "space_group": "Pbcm", "share_of_atoms": 0.2, "formation_energy_eV_per_atom": -1.643, "structure_is_by_analogy": true}], "energy_above_that_mixture_meV_per_atom": 31}, "notes_on_the_results": {"notes": ["Through its 6 Se, Np shares edges with 6 Sb. Through its 6 Se, Sb shares edges with 2 Np and 4 Sb. That count leaves out Rb.", "The spins lie 8.3 Å or more apart and hardly couple, so they would be paramagnetic at all but the lowest temperatures.", "Its gap is called direct or indirect in the zone of the magnetic cell, which is twice as large as the crystal's primitive cell and folds its bands. r²SCAN puts the filled 5f levels of neptunium too high and the empty ones too low, so the real gap may be much wider than r²SCAN's."]}, "run_times": {"relaxation_and_ground_state": ["The learned potential PET-OMat, first guess at the structure, which DFT may not use (15 atoms): 7 s on 4 vCPUs (AMD EPYC).", "r²SCAN+rVV10 single point, 4 runs (15 atoms, spin-polarised): from 48 s (25 k-points, light settings) to 98 s (25 k-points) on 4 vCPUs (Intel Xeon), summing to 5.0 min.", "r²SCAN+rVV10 single point, 5 runs (spin-polarised): from 43 s (30 atoms, 16 k-points, light settings) to 3.3 min (30 atoms, 54 k-points) on 16 vCPUs (Intel Xeon), summing to 7.0 min.", "r²SCAN+rVV10 relaxation, 3 runs (spin-polarised): from 2.5 min (15 atoms, 108 k-points, 4 steps) to 3.8 min (30 atoms, 54 k-points, 4 steps) on 16 vCPUs, summing to 9.3 min.", "r²SCAN+rVV10 single point with band energies, 3 runs (30 atoms, spin-polarised): from 98 s (8 k-points, bands at 9 k-points) to 6.3 min (54 k-points, bands at 51 k-points) on 16 vCPUs (Intel Xeon), summing to 14 min.", "r²SCAN+rVV10+SOC single point with band energies (30 atoms, 8 k-points, bands at 9 k-points): 38 min on 16 vCPUs (Intel Xeon).", "Together these used 18 vCPU-hours."]}}